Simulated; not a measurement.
{"formula": "SmGdO2Se", "space_group": "P3m1", "property": "band gap", "method": {"name": "HSE06, without phonons or spin–orbit coupling", "program": "our DFT code", "known_error": "In our tests on six semiconductors with 4f electrons in the core, HSE06's gap was narrower than the measured one, mostly an edge of absorption, by 0.35 eV on average and by up to 0.6."}, "notes": ["Whether the gap is direct is judged in the zone of the magnetic cell, which is twice as large as the crystal's primitive cell and folds its bands.", "Real 4f levels can lie within the gap, and absorb light below it.", "HSE06 with spin–orbit coupling isn't set up here for magnets.", "The remaining notes are on the crystal's structure and ground state.", "Sm is calculated as trivalent, with its 4f electrons held in the core, so their moment and levels are left out. Its PAW file is pslibrary's, regenerated with an added f projector that was set by agreement with VASP.", "Sm's empty 4f level may really lie below the conduction band, and narrow the gap.", "r²SCAN can choose the wrong magnetic order, or give one to a crystal that really has none."], "values": {"band_gap_eV": 3.16, "gap_type": "indirect", "least_direct_gap_eV": 3.45, "band_gap_with_spin_orbit_eV": null}, "structure": {"cell": {"a": 3.914, "c": 6.908}, "sites": [["Sm", "1a", 0, 0, 0], ["Gd", "1b", "1/3", "2/3", 0.4207], ["O", "1a", 0, 0, 0.3379], ["O", "1b", "1/3", "2/3", 0.0875], ["Se", "1c", "2/3", "1/3", 0.7086]], "relaxed_in": "r²SCAN", "starting_structure": "a calculated one from the Open Quantum Materials Database"}, "ground_state": {"method": "r²SCAN", "program": "our DFT code", "energy_above_hull_meV_per_atom": 1, "band_gap_eV": 2.53, "magnetic_order_without_the_4f_moments_of_Sm": "antiferromagnetic"}, "run_times": {"this_property": ["Our DFT code, HSE06 single point with band energies (10 atoms, 48 k-points, bands at 3 k-points, spin-polarised): 4.0 min on 16 vCPUs (Intel Xeon)."]}}